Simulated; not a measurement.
{"formula": "AlTe", "space_group": "R-3m", "property": "orbital make-up of the electronic states", "method": {"name": "r²SCAN+rVV10, with Löwdin's projections of the states", "program": "our DFT code", "known_error": "In our tests on 61 crystals, our DFT code and VASP agreed within 0.05 eV on a centre and 1 point on a share nine times in ten, but another choice of orbitals often changes a share by 10 to 60% of itself, and typically moves a centre by 0.1 eV, or by 0.3 for an early metal's d and 0.7 for a metal's p."}, "notes": ["Our DFT code projects the states on free atoms' orbitals, made orthogonal by Löwdin's method, and our own script averages over energy, so counts and shares are approximate.", "A shell's centre is the mean energy of the middle 80% of its filled states, over all its element's atoms, and its marks are the means around their 10% and 90% points. Its count includes its share of the bonds, so a formally empty shell has one too.", "Energies are from the valence-band top, and states are counted down to −17 eV. A shell may have gaps between its marks, so its centre is a mean and needn't be a level. Weight in a distant band can pull a mark far out, and the centre too.", "The shares of the highest filled and the lowest empty state are means over any states that are degenerate with them. Those within 0.3 eV can differ, since a flatter band nearby can outweigh that state.", "The rest of the states lies in shells that aren't named, such as most elements' outer s, or in no orbital, as between the atoms.", "These states are calculated without spin–orbit coupling, which would split Te 5p.", "The remaining notes are on the crystal's structure and ground state.", "The gap in r²SCAN+rVV10 is typically 20 to 30% too narrow, by our tests."], "structure": {"cell": {"a": 4.095, "c": 25.921}, "sites": [["Al", "6c", 0, 0, 0.0492], ["Te", "6c", 0, 0, 0.2356]], "relaxed_in": "r²SCAN+rVV10", "starting_structure": "a calculated one from the Alexandria database"}, "values": {"filled_shells": {"Al 3p": {"electrons_per_atom": 1.9, "centre_eV": null, "lower_mark_eV": null, "upper_mark_eV": -1.5}, "Te 5s": {"electrons_per_atom": 1.7, "centre_eV": -11.63, "lower_mark_eV": -12.4, "upper_mark_eV": -7.3}, "Te 5p": {"electrons_per_atom": 4.3, "centre_eV": -3.14, "lower_mark_eV": -5.8, "upper_mark_eV": -1.5}}, "shares_within_0.3_eV_of_the_valence_band_top_percent": {"Te 5p": 66, "Al 3p": 23, "Te 5s": 1, "the rest": 9}, "shares_within_0.3_eV_of_the_conduction_band_bottom_percent": {"Al 3p": 51, "Te 5p": 23, "Te 5s": 9, "the rest": 17}, "shares_of_the_highest_filled_state_percent": {"Te 5p": 70, "Al 3p": 21, "Te 5s": 1, "the rest": 9}, "shares_of_the_lowest_empty_state_percent": {"Al 3p": 57, "Te 5p": 22, "Te 5s": 11, "the rest": 9}}, "ground_state": {"method": "r²SCAN+rVV10", "program": "our DFT code", "energy_above_hull_meV_per_atom": 4, "magnetic_order": "none"}, "notes_on_the_results": {"notes": ["Part of Al 3p lies far down, among the s bands, which pull its lower mark down to −11.8 eV, and can pull its centre too, which comes out at −4.25 eV, so neither is given as a value.", "The remaining notes are on the crystal's structure and ground state.", "The crystal's relaxation began in space group C2/m with 4 atoms in the primitive cell, and ended within 0.03 Å of the higher symmetry of space group R-3m."]}, "run_times": {"this_property": ["Our DFT code, r²SCAN+rVV10 single point with density of states (4 atoms, 147 k-points, 1,792-point k-mesh for the density of states): 21 s on 16 vCPUs (Intel Xeon)."]}}